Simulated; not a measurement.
{"pair": "Al–Br", "atomic_numbers": [13, 35], "series": ["Short-range repulsion between Al and another atom", "Short-range repulsion between Br and another atom"], "about": "The energy of two neutral atoms as they're pushed together, over that of the separate atoms in the same method. It sets how an ion scatters and slows in plasma etching, sputtering and implantation. Each value is that of the lowest electronic state found with the nuclei at rest. A real collision can be too fast to stay in that state, and can eject electrons, and in a solid the neighbours change the last few eV.", "method": "All-electron calculations in PySCF, spin-unrestricted, with scalar relativity (spin-free X2C), Gaussian nuclei, density fitting and no spin–orbit coupling. The basis is Dyall's uncontracted all-electron triple-zeta one, to which we added even-tempered diffuse functions, and d and f functions in its gaps. It has no counterpoise correction. Of the functionals, r²SCAN is the main one, and only ωB97M-V has a term for dispersion.", "search": "At each distance r²SCAN searched the spins and the numbers of filled σ, π, δ and φ orbitals, in the like double-zeta basis, with real orbitals and the symmetry C2v. It moved one electron at a time, tried the neighbouring distances' configurations and orbitals, and tried opposite spins on the two atoms. The other methods ranked up to twelve of its configurations within 2 eV of its lowest, in that basis. Its own lowest few and each of theirs were then run in the triple-zeta basis, where each method gives its lowest. They all start from r²SCAN's orbitals, so they can miss a state that it puts higher or lacks, as where Hartree–Fock would part the two spins further, or slide into another of the same symmetry. No solution's stability was tested, so one may be a saddle point, and too high. For each free atom, up to eight within 2 eV were run in every method. A d-block atom was also run from every high-spin filling of its s and d orbitals, and of their hybrids. Under about 100 eV, Hartree–Fock then made a like search of its own for the pair, and gives the lower of its two results. MP2 and CCSD(T) weren't run on that search's states.", "correlated_methods": "CCSD(T) is unrestricted MP2 in the triple-zeta basis, plus the difference between CCSD(T) and MP2 in the double-zeta one, without its highest empty orbitals. For the pair it's the lowest over the configurations that are lowest in r²SCAN, ωB97M-V or MP2. A run with an amplitude over 0.6 has broken down, and isn't counted, for the pair or for an atom. CCSD(T) also needs the same Hartree–Fock determinant in both bases. So under 100 eV it isn't given where a jump in the difference between their MP2 correlation energies suggests otherwise, as at about 0.2% of points. MP2 and CCSD(T) correlate the outer 36 of the 48 electrons, and are given only at distances where a gap still lies between those and the rest. In MP2 tests of four heavy pairs that freeze shallow shells, that raised the repulsion by up to 4% at 20 to 110 eV, and by up to 16% at a few eV.", "formulas": "ZBL, Kr–C and Molière aren't calculations of this pair. They're the general screened Coulomb formulas that simulators of sputtering and implantation use, with the last two on Firsov's screening length, as in SDTrimSP's manual (Mutzke et al., report IPP 2019-02).", "numerical_checks": "A sample of 89 pairs was searched again, about twice as widely. Atoms with open d shells are the hardest to search, and there is one such atom in 39 of those pairs, and two in 14. Of the sample's 1845 distances, the second search was over 0.05 eV lower at 5 (at worst by 0.08 eV, for Mg–La at 2.2 Å, or 4% of its energy of 2.11 eV), and the first at 4 (at worst by 0.12 eV, for Br–Zr at 2 Å, or 7.1% of its energy of -1.67 eV). At 24 test geometries of 12 pairs, a much finer grid, exact integrals on the same density, and dropping fewer nearly dependent functions each moved r²SCAN's repulsion by at most 0.004 eV, and at most 0.7%.", "lab_check": "This sort of pair hasn't been checked against measurements, which we have only for pairs of noble gases. Pairs of noble gases missed our check against 26 curves of 14 pairs, which were fitted to the scattering of fast beams between 1954 and 1974, and mostly come from one review (Leonas, Sov. Phys. Usp. 15, 266 (1973)). At the middles of those curves, from 0.4 to 78 eV, r²SCAN's closest approach is off by a mean 5.4% (the mark was 5%, the signed mean is +3.7% and the worst 13%), CCSD(T)'s by 5.4% and the ZBL formula's by 9.7%. In its changes between pairs, of a mean 0.61 Å, r²SCAN is off by 21% (the mark was a third), with the right sign in 219 of the 222 over 0.1 Å.", "free_atoms_in_r²SCAN": {"Al": {"spin": 1, "highest_filled_level_eV": -3.33}, "Br": {"spin": 1, "highest_filled_level_eV": -7.75}}, "energies_eV": [{"distance_Å": 0.2, "r²SCAN": 8659.7, "LDA": 8643.1, "PBE0": 8656.9, "ωB97M-V": 8661.0, "Hartree–Fock": 8670.0, "MP2": 8662.6, "CCSD(T)": 8663.5, "ZBL": 8482.3, "Kr–C": 8525.1, "Molière": 8253.8}, {"distance_Å": 0.25, "r²SCAN": 5418.0, "LDA": 5404.6, "PBE0": 5416.2, "ωB97M-V": 5419.5, "Hartree–Fock": 5428.5, "MP2": 5420.1, "CCSD(T)": 5421.2, "ZBL": 5269.8, "Kr–C": 5356.8, "Molière": 5280.4}, {"distance_Å": 0.3, "r²SCAN": 3533.0, "LDA": 3521.8, "PBE0": 3531.5, "ωB97M-V": 3534.6, "Hartree–Fock": 3541.5, "MP2": 3534.8, "CCSD(T)": 3535.5, "ZBL": 3462.5, "Kr–C": 3560.7, "Molière": 3605.5}, {"distance_Å": 0.35, "r²SCAN": 2398.2, "LDA": 2388.6, "PBE0": 2396.7, "ωB97M-V": 2399.3, "Hartree–Fock": 2404.3, "MP2": 2399.0, "CCSD(T)": 2399.4, "ZBL": 2371.3, "Kr–C": 2462.7, "Molière": 2577.4}, {"distance_Å": 0.4, "r²SCAN": 1696.3, "LDA": 1687.8, "PBE0": 1694.9, "ωB97M-V": 1697.2, "Hartree–Fock": 1701.6, "MP2": 1696.8, "CCSD(T)": 1697.2, "ZBL": 1677.4, "Kr–C": 1755.1, "Molière": 1904.4}, {"distance_Å": 0.45, "r²SCAN": 1245.2, "LDA": 1237.4, "PBE0": 1244.0, "ωB97M-V": 1245.9, "Hartree–Fock": 1250.6, "MP2": 1245.6, "CCSD(T)": 1246.1, "ZBL": 1218.0, "Kr–C": 1281.0, "Molière": 1441.6}, {"distance_Å": 0.5, "r²SCAN": 938.9, "LDA": 931.9, "PBE0": 938.2, "ωB97M-V": 939.7, "Hartree–Fock": 945.3, "MP2": 939.6, "CCSD(T)": 940.4, "ZBL": 903.6, "Kr–C": 953.5, "Molière": 1111.3}, {"distance_Å": 0.6, "r²SCAN": 541.1, "LDA": 536.2, "PBE0": 540.8, "ωB97M-V": 542.1, "Hartree–Fock": 545.7, "MP2": 541.3, "CCSD(T)": 542.0, "ZBL": 523.4, "Kr–C": 553.9, "Molière": 686.3}, {"distance_Å": 0.7, "r²SCAN": 315.0, "LDA": 311.3, "PBE0": 314.8, "ωB97M-V": 315.4, "Hartree–Fock": 317.8, "MP2": 314.3, "CCSD(T)": 314.7, "ZBL": 319.3, "Kr–C": 338.3, "Molière": 439.0}, {"distance_Å": 0.8, "r²SCAN": 193.1, "LDA": 190.2, "PBE0": 193.0, "ωB97M-V": 193.4, "Hartree–Fock": 195.5, "MP2": 192.5, "CCSD(T)": 192.8, "ZBL": 202.4, "Kr–C": 214.7, "Molière": 287.5}, {"distance_Å": 0.9, "r²SCAN": 124.9, "LDA": 122.5, "PBE0": 124.9, "ωB97M-V": 125.1, "Hartree–Fock": 127.2, "MP2": 124.4, "CCSD(T)": 124.8, "ZBL": 132.2, "Kr–C": 140.4, "Molière": 191.5}, {"distance_Å": 1.0, "r²SCAN": 83.74, "LDA": 81.67, "PBE0": 83.77, "ωB97M-V": 83.94, "Hartree–Fock": 85.96, "MP2": 83.39, "CCSD(T)": 83.73, "ZBL": 88.44, "Kr–C": 93.95, "Molière": 129.2}, {"distance_Å": 1.1, "r²SCAN": 56.79, "LDA": 54.93, "PBE0": 56.8, "ωB97M-V": 56.89, "Hartree–Fock": 58.95, "MP2": 56.46, "CCSD(T)": 56.83, "ZBL": 60.36, "Kr–C": 64.02, "Molière": 88.08}, {"distance_Å": 1.2, "r²SCAN": 37.91, "LDA": 36.23, "PBE0": 37.91, "ωB97M-V": 37.95, "Hartree–Fock": 39.97, "MP2": 37.56, "CCSD(T)": 37.95, "ZBL": 41.92, "Kr–C": 44.26, "Molière": 60.55}, {"distance_Å": 1.3, "r²SCAN": 24.37, "LDA": 22.87, "PBE0": 24.37, "ωB97M-V": 24.36, "Hartree–Fock": 26.28, "MP2": 24.0, "CCSD(T)": 24.4, "ZBL": 29.57, "Kr–C": 30.94, "Molière": 41.92}, {"distance_Å": 1.4, "r²SCAN": 14.73, "LDA": 13.42, "PBE0": 14.74, "ωB97M-V": 14.7, "Hartree–Fock": 16.47, "MP2": 14.36, "CCSD(T)": 14.75, "ZBL": 21.16, "Kr–C": 21.83, "Molière": 29.19}, {"distance_Å": 1.5, "r²SCAN": 7.991, "LDA": 6.86, "PBE0": 8.021, "ωB97M-V": 7.963, "Hartree–Fock": 9.593, "MP2": 7.651, "CCSD(T)": 8.015, "ZBL": 15.34, "Kr–C": 15.52, "Molière": 20.44}, {"distance_Å": 1.6, "r²SCAN": 3.373, "LDA": 2.393, "PBE0": 3.424, "ωB97M-V": 3.35, "Hartree–Fock": 4.859, "MP2": 3.071, "CCSD(T)": 3.409, "ZBL": 11.25, "Kr–C": 11.1, "Molière": 14.37}, {"distance_Å": 1.8, "r²SCAN": -1.779, "LDA": -2.549, "PBE0": -1.705, "ωB97M-V": -1.795, "Hartree–Fock": -0.454, "MP2": -2.01, "CCSD(T)": -1.718, "ZBL": 6.26, "Kr–C": 5.761, "Molière": 7.185}, {"distance_Å": 2.0, "r²SCAN": -3.897, "LDA": -4.556, "PBE0": -3.818, "ωB97M-V": -3.916, "Hartree–Fock": -2.663, "MP2": -4.07, "CCSD(T)": -3.812, "ZBL": 3.618, "Kr–C": 3.035, "Molière": 3.637}], "closest_approach": {"about": "The turning point of a head-on collision with that energy in the centre-of-mass frame, by interpolating each method's energies.", "values": [{"energy_eV": 1, "distance_Å": {"r²SCAN": 1.672, "LDA": 1.642, "PBE0": 1.674, "ωB97M-V": 1.671, "Hartree–Fock": 1.726, "MP2": 1.663, "CCSD(T)": 1.674, "ZBL": 2.518, "Kr–C": 2.355, "Molière": 2.387}, "formulas'_errors_in_%_of_r²SCAN's_distance": {"ZBL": 50.6, "Kr–C": 40.8, "Molière": 42.8}, "of_the_methods_but_Hartree–Fock": {"spread_in_%_of_r²SCAN's_distance": 1.9, "against_ZBL": "all stop the atoms closer together"}}, {"energy_eV": 3, "distance_Å": {"r²SCAN": 1.61, "LDA": 1.584, "PBE0": 1.612, "ωB97M-V": 1.61, "Hartree–Fock": 1.653, "MP2": 1.602, "CCSD(T)": 1.611, "ZBL": 2.071, "Kr–C": 2.004, "Molière": 2.057}, "formulas'_errors_in_%_of_r²SCAN's_distance": {"ZBL": 28.6, "Kr–C": 24.4, "Molière": 27.8}, "of_the_methods_but_Hartree–Fock": {"spread_in_%_of_r²SCAN's_distance": 1.7, "against_ZBL": "all stop the atoms closer together"}}, {"energy_eV": 10, "distance_Å": {"r²SCAN": 1.466, "LDA": 1.447, "PBE0": 1.466, "ωB97M-V": 1.466, "Hartree–Fock": 1.493, "MP2": 1.461, "CCSD(T)": 1.466, "ZBL": 1.639, "Kr–C": 1.631, "Molière": 1.704}, "formulas'_errors_in_%_of_r²SCAN's_distance": {"ZBL": 11.8, "Kr–C": 11.3, "Molière": 16.2}, "of_the_methods_but_Hartree–Fock": {"spread_in_%_of_r²SCAN's_distance": 1.3, "against_ZBL": "all stop the atoms closer together"}}, {"energy_eV": 30, "distance_Å": {"r²SCAN": 1.254, "LDA": 1.242, "PBE0": 1.254, "ωB97M-V": 1.254, "Hartree–Fock": 1.269, "MP2": 1.252, "CCSD(T)": 1.255, "ZBL": 1.296, "Kr–C": 1.309, "Molière": 1.392}, "formulas'_errors_in_%_of_r²SCAN's_distance": {"ZBL": 3.3, "Kr–C": 4.3, "Molière": 11.0}, "of_the_methods_but_Hartree–Fock": {"spread_in_%_of_r²SCAN's_distance": 1.0, "against_ZBL": "all stop the atoms closer together"}}, {"energy_eV": 100, "distance_Å": {"r²SCAN": 0.955, "LDA": 0.949, "PBE0": 0.955, "ωB97M-V": 0.955, "Hartree–Fock": 0.961, "MP2": 0.954, "CCSD(T)": 0.955, "ZBL": 0.969, "Kr–C": 0.984, "Molière": 1.067}, "formulas'_errors_in_%_of_r²SCAN's_distance": {"ZBL": 1.5, "Kr–C": 3.1, "Molière": 11.7}, "of_the_methods_but_Hartree–Fock": {"spread_in_%_of_r²SCAN's_distance": 0.6, "against_ZBL": "all stop the atoms closer together"}}, {"energy_eV": 300, "distance_Å": {"r²SCAN": 0.71, "LDA": 0.707, "PBE0": 0.709, "ωB97M-V": 0.71, "Hartree–Fock": 0.711, "MP2": 0.709, "CCSD(T)": 0.709, "ZBL": 0.713, "Kr–C": 0.726, "Molière": 0.79}, "formulas'_errors_in_%_of_r²SCAN's_distance": {"ZBL": 0.5, "Kr–C": 2.3, "Molière": 11.3}, "of_the_methods_but_Hartree–Fock": {"spread_in_%_of_r²SCAN's_distance": 0.4, "against_ZBL": "all stop the atoms closer together"}}, {"energy_eV": 1000, "distance_Å": {"r²SCAN": 0.4888, "LDA": 0.4875, "PBE0": 0.4886, "ωB97M-V": 0.4889, "Hartree–Fock": 0.4899, "MP2": 0.4889, "CCSD(T)": 0.489, "ZBL": 0.4827, "Kr–C": 0.4917, "Molière": 0.521}, "formulas'_errors_in_%_of_r²SCAN's_distance": {"ZBL": -1.2, "Kr–C": 0.6, "Molière": 6.6}, "of_the_methods_but_Hartree–Fock": {"spread_in_%_of_r²SCAN's_distance": 0.3, "against_ZBL": "all stop the atoms farther apart"}}, {"energy_eV": 3000, "distance_Å": {"r²SCAN": 0.3205, "LDA": 0.32, "PBE0": 0.3204, "ωB97M-V": 0.3205, "Hartree–Fock": 0.3208, "MP2": 0.3205, "CCSD(T)": 0.3206, "ZBL": 0.3184, "Kr–C": 0.3227, "Molière": 0.3267}, "formulas'_errors_in_%_of_r²SCAN's_distance": {"ZBL": -0.7, "Kr–C": 0.7, "Molière": 1.9}, "of_the_methods_but_Hartree–Fock": {"spread_in_%_of_r²SCAN's_distance": 0.2, "against_ZBL": "all stop the atoms farther apart"}}]}, "momentum_transfer_cross_section": {"about": "The classical scattering integral of 1 − cos θ over the impact area, at that energy in the centre-of-mass frame, by our own quadrature. A calculated curve counts only where it's positive, so the pair's attraction is left out. The nuclear stopping is the energy that the moving atom loses to one at rest, integrated over the impact area, and so is that area times half its loss in a head-on collision. It's for the elements' mean masses, and leaves out electronic stopping.", "values": [{"energy_eV": 100, "area_Å²": {"r²SCAN": 3.51, "LDA": 3.46, "PBE0": 3.51, "ωB97M-V": 3.51, "Hartree–Fock": 3.56, "MP2": 3.5, "CCSD(T)": 3.51, "ZBL": 3.54, "Kr–C": 3.65, "Molière": 4.24}, "formulas'_errors_in_%_of_r²SCAN's_area": {"ZBL": 0.9, "Kr–C": 4.1, "Molière": 20.9}, "nuclear_stopping": {"Al on Br": {"energy_in_the_laboratory_eV": 134, "eV_Å²": {"r²SCAN": 177.0, "ZBL": 179.0}}, "Br on Al": {"energy_in_the_laboratory_eV": 396, "eV_Å²": {"r²SCAN": 524.0, "ZBL": 529.0}}}}, {"energy_eV": 300, "area_Å²": {"r²SCAN": 1.96, "LDA": 1.95, "PBE0": 1.96, "ωB97M-V": 1.97, "Hartree–Fock": 1.98, "MP2": 1.96, "CCSD(T)": 1.96, "ZBL": 1.99, "Kr–C": 2.06, "Molière": 2.44}, "formulas'_errors_in_%_of_r²SCAN's_area": {"ZBL": 1.2, "Kr–C": 4.8, "Molière": 24.4}, "nuclear_stopping": {"Al on Br": {"energy_in_the_laboratory_eV": 401, "eV_Å²": {"r²SCAN": 297.0, "ZBL": 301.0}}, "Br on Al": {"energy_in_the_laboratory_eV": 1188, "eV_Å²": {"r²SCAN": 881.0, "ZBL": 891.0}}}}, {"energy_eV": 1000, "area_Å²": {"r²SCAN": 0.976, "LDA": 0.971, "PBE0": 0.976, "ωB97M-V": 0.977, "Hartree–Fock": 0.981, "MP2": 0.977, "CCSD(T)": 0.977, "ZBL": 0.955, "Kr–C": 0.991, "Molière": 1.15}, "formulas'_errors_in_%_of_r²SCAN's_area": {"ZBL": -2.2, "Kr–C": 1.5, "Molière": 17.7}, "nuclear_stopping": {"Al on Br": {"energy_in_the_laboratory_eV": 1338, "eV_Å²": {"r²SCAN": 493.0, "ZBL": 482.0}}, "Br on Al": {"energy_in_the_laboratory_eV": 3961, "eV_Å²": {"r²SCAN": 1460.0, "ZBL": 1430.0}}}}, {"energy_eV": 3000, "area_Å²": {"r²SCAN": 0.446, "LDA": 0.445, "PBE0": 0.446, "ωB97M-V": 0.446, "Hartree–Fock": 0.447, "MP2": 0.446, "CCSD(T)": 0.447, "ZBL": 0.44, "Kr–C": 0.455, "Molière": 0.489}, "formulas'_errors_in_%_of_r²SCAN's_area": {"ZBL": -1.5, "Kr–C": 1.9, "Molière": 9.7}, "nuclear_stopping": {"Al on Br": {"energy_in_the_laboratory_eV": 4013, "eV_Å²": {"r²SCAN": 676.0, "ZBL": 666.0}}, "Br on Al": {"energy_in_the_laboratory_eV": 11884, "eV_Å²": {"r²SCAN": 2000.0, "ZBL": 1970.0}}}}]}, "electronic_states": {"about": "In r²SCAN. The screening is the energy as a share of the bare nuclei's repulsion. The spin is the excess of electrons with one spin over those with the other, or 2S. Where S² is well over S(S + 1), the determinant mixes several spin states, and its spin needn't be the true ground state's. Other methods' spins are given where their lowest configuration's differs. A dipole is positive if the second atom's end is. The next configuration's energy is over the lowest's, and is given only where one that was run lies within 1 eV. It has to differ in its numbers of σ, π, δ or φ electrons, or of doubly filled orbitals.", "values": [{"distance_Å": 0.2, "screening": 0.264, "electrons": "21 σ, 20 π, 7 δ", "spin": 2, "S²": 2.0, "highest_filled_level_eV": -4.01, "dipole_D": -0.21, "starts_tried": 14}, {"distance_Å": 0.25, "screening": 0.207, "electrons": "21 σ, 20 π, 7 δ", "spin": 2, "S²": 2.0, "highest_filled_level_eV": -2.92, "dipole_D": 0.3, "next_configuration_eV": 0.13, "starts_tried": 22}, {"distance_Å": 0.3, "screening": 0.162, "electrons": "21 σ, 22 π, 5 δ", "spin": 4, "S²": 6.0, "highest_filled_level_eV": -3.17, "dipole_D": -0.99, "spin_in_other_methods": {"ωB97M-V": 2, "CCSD(T)": 2}, "next_configuration_eV": 0.32, "starts_tried": 28}, {"distance_Å": 0.35, "screening": 0.128, "electrons": "22 σ, 21 π, 5 δ", "spin": 2, "S²": 2.08, "highest_filled_level_eV": -3.79, "dipole_D": 1.0, "next_configuration_eV": 0.31, "starts_tried": 22}, {"distance_Å": 0.4, "screening": 0.104, "electrons": "22 σ, 21 π, 5 δ", "spin": 2, "S²": 2.02, "highest_filled_level_eV": -3.04, "dipole_D": 1.2, "next_configuration_eV": 0.29, "starts_tried": 20}, {"distance_Å": 0.45, "screening": 0.0855, "electrons": "22 σ, 20 π, 6 δ", "spin": 0, "S²": 1.0, "highest_filled_level_eV": -2.36, "dipole_D": 2.98, "spin_in_other_methods": {"LDA": 2, "PBE0": 2, "ωB97M-V": 2, "Hartree–Fock": 2, "MP2": 2, "CCSD(T)": 2}, "next_configuration_eV": 0.16, "starts_tried": 16}, {"distance_Å": 0.5, "screening": 0.0717, "electrons": "22 σ, 20 π, 6 δ", "spin": 0, "S²": 1.0, "highest_filled_level_eV": -1.97, "dipole_D": 2.72, "spin_in_other_methods": {"LDA": 2, "PBE0": 2, "ωB97M-V": 2, "Hartree–Fock": 2, "MP2": 2, "CCSD(T)": 2}, "next_configuration_eV": 0.37, "starts_tried": 18}, {"distance_Å": 0.6, "screening": 0.0496, "electrons": "22 σ, 21 π, 5 δ", "spin": 2, "S²": 2.0, "highest_filled_level_eV": -1.68, "dipole_D": 2.17, "next_configuration_eV": 0.13, "starts_tried": 20}, {"distance_Å": 0.7, "screening": 0.0337, "electrons": "24 σ, 20 π, 4 δ", "spin": 0, "S²": 0.0, "highest_filled_level_eV": -2.87, "dipole_D": 2.67, "next_configuration_eV": 0.28, "starts_tried": 16}, {"distance_Å": 0.8, "screening": 0.0236, "electrons": "24 σ, 20 π, 4 δ", "spin": 0, "S²": 0.0, "highest_filled_level_eV": -3.11, "dipole_D": 2.98, "next_configuration_eV": 0.69, "starts_tried": 14}, {"distance_Å": 0.9, "screening": 0.0172, "electrons": "24 σ, 20 π, 4 δ", "spin": 0, "S²": 0.0, "highest_filled_level_eV": -3.27, "dipole_D": 3.03, "next_configuration_eV": 0.93, "starts_tried": 12}, {"distance_Å": 1.0, "screening": 0.0128, "electrons": "24 σ, 20 π, 4 δ", "spin": 0, "S²": 0.0, "highest_filled_level_eV": -3.48, "dipole_D": 2.96, "starts_tried": 8}, {"distance_Å": 1.1, "screening": 0.00953, "electrons": "24 σ, 20 π, 4 δ", "spin": 0, "S²": 0.0, "highest_filled_level_eV": -3.78, "dipole_D": 2.84, "starts_tried": 8}, {"distance_Å": 1.2, "screening": 0.00694, "electrons": "24 σ, 20 π, 4 δ", "spin": 0, "S²": 0.0, "highest_filled_level_eV": -4.1, "dipole_D": 2.76, "starts_tried": 7}, {"distance_Å": 1.3, "screening": 0.00484, "electrons": "24 σ, 20 π, 4 δ", "spin": 0, "S²": 0.0, "highest_filled_level_eV": -4.37, "dipole_D": 2.68, "starts_tried": 7}, {"distance_Å": 1.4, "screening": 0.00315, "electrons": "24 σ, 20 π, 4 δ", "spin": 0, "S²": 0.0, "highest_filled_level_eV": -4.57, "dipole_D": 2.59, "starts_tried": 7}, {"distance_Å": 1.5, "screening": 0.00183, "electrons": "24 σ, 20 π, 4 δ", "spin": 0, "S²": 0.0, "highest_filled_level_eV": -4.74, "dipole_D": 2.43, "starts_tried": 7}, {"distance_Å": 1.6, "screening": 0.000824, "electrons": "24 σ, 20 π, 4 δ", "spin": 0, "S²": 0.0, "highest_filled_level_eV": -4.9, "dipole_D": 2.19, "starts_tried": 7}, {"distance_Å": 1.8, "screening": -0.000489, "electrons": "24 σ, 20 π, 4 δ", "spin": 0, "S²": 0.0, "highest_filled_level_eV": -5.23, "dipole_D": 1.44, "starts_tried": 7}, {"distance_Å": 2.0, "screening": -0.00119, "electrons": "24 σ, 20 π, 4 δ", "spin": 0, "S²": 0.0, "highest_filled_level_eV": -5.6, "dipole_D": 0.42, "starts_tried": 7}]}, "convergence_with_the_basis": [{"distance_Å": 0.3, "r²SCAN_eV": {"double_zeta": 3572.7, "triple_zeta": 3533.0, "quadruple_zeta": 3530.1}, "triple_over_quadruple_in_%": 0.1}, {"distance_Å": 0.7, "r²SCAN_eV": {"double_zeta": 316.6, "triple_zeta": 315.0, "quadruple_zeta": 314.8}, "triple_over_quadruple_in_%": 0.1}, {"distance_Å": 1.3, "r²SCAN_eV": {"double_zeta": 24.48, "triple_zeta": 24.37, "quadruple_zeta": 24.35}, "triple_over_quadruple_in_%": 0.1}, {"distance_Å": 1.6, "r²SCAN_eV": {"double_zeta": 3.42, "triple_zeta": 3.373, "quadruple_zeta": 3.366}, "triple_over_quadruple_in_%": 0.2}], "against_VASP": {"about": "How close VASP's PAW files can come. These are other runs than those above: r²SCAN without spin and with Fermi smearing of 0.3 eV, for the pair and its atoms, so that both codes treat spin and occupations alike. The values are free energies. VASP had its PBE-made files, a cubic box of 11 Å and the stated cutoff. Its error is against PySCF with all electrons, and includes those of its frozen cores, its overlapping spheres, its cutoff and its box, and that of PySCF's basis. The box's reached 3.5% in tests with Cs, at 3 eV. VASP's error is given as a percentage only where the all-electron repulsion is over 3 eV. A null is a run that didn't converge or finish, as VASP's may not where its spheres overlap far.", "values": [{"distance_Å": 0.8, "all_electrons_eV": 193.6, "VASP_eV": {"Al and Br at 400 eV": 144.8, "Al_sv_GW and Br_GW at 900 eV": null}, "error_in_%": {"Al and Br at 400 eV": -25.2}}, {"distance_Å": 0.9, "all_electrons_eV": 125.4, "VASP_eV": {"Al and Br at 400 eV": 108.8, "Al_sv_GW and Br_GW at 900 eV": 104.3}, "error_in_%": {"Al and Br at 400 eV": -13.2, "Al_sv_GW and Br_GW at 900 eV": -16.8}}, {"distance_Å": 1.0, "all_electrons_eV": 84.29, "VASP_eV": {"Al and Br at 400 eV": 80.75, "Al_sv_GW and Br_GW at 900 eV": 71.42}, "error_in_%": {"Al and Br at 400 eV": -4.2, "Al_sv_GW and Br_GW at 900 eV": -15.3}}, {"distance_Å": 1.1, "all_electrons_eV": 57.35, "VASP_eV": {"Al and Br at 400 eV": 57.75, "Al_sv_GW and Br_GW at 900 eV": 51.11}, "error_in_%": {"Al and Br at 400 eV": 0.7, "Al_sv_GW and Br_GW at 900 eV": -10.9}}, {"distance_Å": 1.2, "all_electrons_eV": 38.48, "VASP_eV": {"Al and Br at 400 eV": 39.21, "Al_sv_GW and Br_GW at 900 eV": 36.31}, "error_in_%": {"Al and Br at 400 eV": 1.9, "Al_sv_GW and Br_GW at 900 eV": -5.7}}, {"distance_Å": 1.3, "all_electrons_eV": 24.95, "VASP_eV": {"Al and Br at 400 eV": 25.28, "Al_sv_GW and Br_GW at 900 eV": 24.56}, "error_in_%": {"Al and Br at 400 eV": 1.3, "Al_sv_GW and Br_GW at 900 eV": -1.5}}, {"distance_Å": 1.4, "all_electrons_eV": 15.3, "VASP_eV": {"Al and Br at 400 eV": 15.37, "Al_sv_GW and Br_GW at 900 eV": 15.46}, "error_in_%": {"Al and Br at 400 eV": 0.4, "Al_sv_GW and Br_GW at 900 eV": 1.0}}, {"distance_Å": 1.5, "all_electrons_eV": 8.565, "VASP_eV": {"Al and Br at 400 eV": 8.538, "Al_sv_GW and Br_GW at 900 eV": 8.752}, "error_in_%": {"Al and Br at 400 eV": -0.3, "Al_sv_GW and Br_GW at 900 eV": 2.2}}, {"distance_Å": 1.6, "all_electrons_eV": 3.947, "VASP_eV": {"Al and Br at 400 eV": 3.905, "Al_sv_GW and Br_GW at 900 eV": 4.041}, "error_in_%": {"Al and Br at 400 eV": -1.1, "Al_sv_GW and Br_GW at 900 eV": 2.4}}, {"distance_Å": 1.8, "all_electrons_eV": -1.204, "VASP_eV": {"Al and Br at 400 eV": -1.239, "Al_sv_GW and Br_GW at 900 eV": -1.208}}, {"distance_Å": 2.0, "all_electrons_eV": -3.322, "VASP_eV": {"Al and Br at 400 eV": -3.35, "Al_sv_GW and Br_GW at 900 eV": -3.34}}]}, "run_times": ["a free atom's levels in PySCF, in r²SCAN and then Hartree–Fock, to choose its frozen core, 2 runs (1 atoms): 2 to 5 s each on 16 vCPUs (AMD EPYC).", "all-electron runs of a free atom in PySCF: a search of its configurations in r²SCAN, and then LDA, PBE0, ωB97M-V, Hartree–Fock, MP2 and CCSD(T), 2 runs (1 atoms): 10 to 24 s each on 16 vCPUs (AMD EPYC).", "all-electron runs of the pair at each distance in PySCF: a search of its configurations in r²SCAN, and then LDA, PBE0, ωB97M-V, Hartree–Fock, MP2 and CCSD(T) (2 atoms): 1,556 s on 32 vCPUs (AMD EPYC).", "a search of the pair's configurations, in all-electron Hartree–Fock in PySCF (2 atoms): 134 s on 16 vCPUs (Intel Xeon).", "all-electron r²SCAN single points without spin in PySCF, of the pair and its atoms (2 atoms): 43 s on 16 vCPUs (AMD EPYC)."]}